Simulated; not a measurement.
{"material": "amorphous SiO₂/largely crystalline HfO₂ with an oxide layer of 50% Dy and 50% Li", "family": "dipole layers between amorphous silica and largely crystalline hafnia", "design": {"dopant": "Li", "codopant": "Dy", "share": 50}, "added_cations_1e14_per_cm2": {"Dy": 3.63, "Li": 3.63}, "method": "Learned potentials made this structure. NEP89 quenched the two films, and PET-MAD relaxed them, and then, with every mass set to 25 u, melted the middle of the stack at 5000 K, held it at 3200 K for 4.5 ps, cooled it to 1400 K in 9 ps and then to 100 K, and relaxed it. r²SCAN in our DFT code at 500 eV (PAW, Γ point, dipole correction) then relaxed it for up to 12 steps, towards 0.12 eV/Å. Atoms tagged 0 stayed where the potentials put them, and those tagged 2 moved as one body. The undoped stacks' and crystalline oxides' values were calculated beforehand in our DFT code, with the same PAW files. A threshold shift is the vacuum step of a blank, which is the same stack with a layer of HfO₂, less this stack's. The learned potential is poor for open 4f shells, so it melted Y in place of Dy, and only the DFT relaxation tells the two apart. There Dy is trivalent, with its 4f electrons held in the core, so their levels are left out of the gap.", "check_against_measurements": "This method missed its check: for six elements, differences between mean shifts were 0.32 V off, where 0.25 was allowed and predicting no change gives 0.44. That supports a large change's direction, and not its size. The other quantities are unchecked. Measured with Dy alone, in other stacks: about −0.25 V from a 1 nm cap, of which an unknown share reached the interface (Van Elshocht et al., Journal of Vacuum Science and Technology B 27, 209, 2009). No measured shift was compared for Li.", "limits": "There is no silicon channel, gate metal or fixed charge, and the layer was put at the interface by hand. The potentials have no explicit long-range electrostatics. PET-MAD's energies favour large dipoles more than r²SCAN's do, so it probably exaggerates differences between layers. The slab's free faces can set its gap. The melt's height is fixed by an assumed volume for each oxide, which the added thickness mostly repeats.", "note": "This is one small glass. Its step scatters from glass to glass by 0.6 to 1.2 V, depending on the layer, so only the mean of many is a prediction. A state's shares are as our DFT code divides it among the atoms, and another division would give other shares.", "caution": "Some of these results are doubtful; see the notes after them.", "zero_of_the_shifts": "The blank only adds HfO₂ to HfO₂, which should shift nothing, yet its vacuum step lies 0.26 ± 0.05 V from that of the stack with no layer, for an unknown cause. So the zero of these shifts is unsure by about that much, and those from the blank were mostly more negative than the measured ones.", "threshold_shift_of_all_cells_V": {"mean": -0.614, "standard_error": 0.071, "cells": 128, "mean_from_the_stack_with_no_layer": -0.349}, "r2SCAN": {"vacuum_step_hafnia_less_silica_eV": -2.189, "slab_gap_eV": 4.144, "highest_filled_state_shares": {"O": 0.95, "Si": 0.01, "Hf": 0.03, "Li": 0.01, "Dy": 0.0}, "lowest_empty_state_shares": {"O": 0.39, "Si": 0.0, "Hf": 0.61, "Li": 0.0, "Dy": 0.0}, "threshold_shift_V": 0.293, "largest_force_left_eV_per_angstrom": 0.078, "dopants": {"Dy": {"effective_coordination_number": 5.04, "oxygen_bond_angstrom": 2.247, "share_of_its_oxygens_on_Si": 0.55, "share_of_its_oxygens_on_Hf": 0.65}, "Li": {"effective_coordination_number": 3.43, "oxygen_bond_angstrom": 2.012, "share_of_its_oxygens_on_Si": 0.53, "share_of_its_oxygens_on_Hf": 0.71}}, "Si_O_Si_bridges": 40, "oxygens_on_one_Si": 16, "O_O_bonds": 0}, "structure_from_the_learned_potentials": {"cell_angstrom": [10.5, 10.5, 29.0], "elements": "O O O O Si Si O Si Si Si Si O O Si O O O O Si O O O Si O O O Si Si O Si Si Si Si O O O O Si O O O Si O Si O O O O Si O O O O O O Si Si O Si O O O O O Si O O O O Si O O Hf O O O O O O O O O O O O O O Hf O Hf O Hf O O Hf O O O O O Hf Hf O Hf O O O O O Hf O Hf Hf Hf O Hf O Hf O Hf O O O O O O Hf Hf Hf O Hf O O O Hf Hf Hf O O O O Hf Hf O Li O Dy O O O Dy O O Li O O Dy Dy Li Li", "tags": "1110011010111111010010010010010001010111011110111000001101001110101001011121111211222112221122121211212122222221122212121212111222121121211211121111111111111111", "positions_angstrom": [[1.544, 3.392, 10.972], [8.85, 0.027, 11.801], [0.89, 9.188, 16.4], [1.158, 9.436, 7.548], [10.282, 9.322, 8.355], [6.98, 4.306, 11.644], [8.03, 8.931, 15.758], [3.871, 9.848, 6.863], [4.377, 3.031, 13.07], [7.702, 5.45, 6.814], [3.611, 0.32, 9.679], [4.474, 7.276, 11.151], [8.879, 8.113, 12.694], [8.117, 7.43, 16.342], [6.591, 8.857, 11.509], [9.092, 2.339, 13.029], [6.388, 6.367, 6.615], [7.143, 10.062, 13.658], [8.786, 3.986, 9.207], [4.925, 8.612, 6.693], [10.216, 4.596, 9.59], [4.45, 1.598, 9.184], [5.206, 7.167, 7.376], [5.37, 9.287, 15.533], [5.641, 7.363, 8.941], [8.546, 9.056, 5.775], [4.969, 8.771, 11.622], [4.771, 2.083, 7.671], [7.656, 3.997, 6.08], [1.208, 4.775, 10.211], [1.164, 9.407, 5.937], [3.706, 4.853, 8.271], [9.131, 0.048, 6.178], [4.723, 4.99, 9.537], [3.899, 6.18, 7.335], [7.886, 3.562, 10.497], [9.299, 10.493, 7.807], [8.977, 3.758, 13.768], [8.941, 0.795, 17.736], [3.53, 4.312, 13.628], [9.624, 7.906, 7.894], [7.872, 9.332, 12.406], [4.313, 8.964, 13.059], [9.782, 0.903, 12.82], [4.395, 10.003, 10.786], [0.422, 7.996, 5.529], [2.196, 0.897, 10.19], [6.594, 5.773, 11.06], [5.381, 6.339, 10.173], [3.931, 3.467, 7.439], [6.352, 2.299, 7.539], [4.395, 0.877, 6.628], [0.125, 0.099, 5.471], [2.744, 9.601, 5.678], [6.582, 0.863, 15.891], [1.969, 1.912, 11.428], [9.46, 7.758, 6.258], [6.7, 6.61, 16.502], [7.792, 2.586, 6.885], [8.871, 6.288, 6.038], [7.94, 4.633, 12.903], [8.497, 3.591, 15.314], [5.667, 3.474, 12.143], [8.246, 1.367, 5.896], [6.826, 9.904, 15.216], [8.867, 2.793, 8.096], [1.184, 5.966, 11.325], [2.251, 5.004, 8.97], [7.91, 5.144, 8.42], [3.013, 8.667, 13.989], [3.472, 9.816, 8.451], [0.066, 9.222, 9.909], [10.158, 4.662, 16.117], [3.487, 7.685, 17.701], [1.564, 9.465, 23.526], [3.38, 4.328, 17.643], [0.626, 2.536, 19.617], [10.422, 4.527, 14.002], [8.696, 5.928, 19.875], [6.806, 5.967, 23.529], [3.194, 9.358, 19.899], [0.433, 2.816, 16.48], [1.878, 7.715, 21.709], [9.621, 9.47, 23.476], [9.618, 5.974, 23.484], [2.898, 2.021, 16.256], [0.888, 7.337, 18.464], [5.658, 0.717, 23.098], [4.408, 4.224, 21.516], [8.25, 5.97, 22.007], [5.766, 9.276, 19.259], [4.54, 7.798, 19.454], [4.408, 0.717, 21.511], [7.134, 4.219, 21.713], [7.238, 5.715, 18.284], [7.133, 0.718, 21.713], [3.193, 5.897, 19.768], [4.364, 5.977, 23.474], [9.315, 6.585, 15.72], [8.548, 9.55, 19.919], [5.662, 4.219, 23.101], [2.214, 6.065, 17.686], [7.132, 7.719, 21.715], [4.519, 4.302, 19.333], [1.881, 0.717, 21.709], [9.66, 0.719, 21.523], [9.62, 2.468, 23.478], [6.807, 9.469, 23.529], [1.879, 4.221, 21.703], [2.996, 9.466, 21.993], [4.365, 9.47, 23.466], [10.006, 0.772, 19.358], [4.346, 0.658, 15.707], [0.416, 0.717, 23.104], [9.66, 4.221, 21.524], [5.658, 7.718, 23.101], [1.51, 5.575, 15.868], [0.416, 4.218, 23.105], [0.508, 9.497, 19.557], [0.414, 7.716, 23.107], [1.264, 0.777, 18.017], [1.562, 5.964, 23.527], [3.739, 10.475, 17.586], [1.563, 2.471, 23.52], [6.119, 4.045, 18.129], [3.503, 2.479, 19.614], [4.629, 0.507, 19.314], [2.999, 5.969, 21.996], [8.248, 9.469, 22.005], [4.366, 2.47, 23.465], [9.79, 4.047, 19.503], [6.807, 2.468, 23.525], [8.74, 4.388, 17.743], [0.794, 4.653, 18.219], [8.25, 2.468, 22.003], [1.914, 9.286, 18.061], [2.997, 2.47, 21.991], [6.143, 1.373, 18.6], [8.551, 2.509, 19.842], [9.661, 7.716, 21.523], [1.647, 8.207, 13.171], [1.895, 2.754, 17.942], [9.702, 7.941, 19.466], [4.408, 7.717, 21.513], [7.325, 10.179, 18.626], [5.754, 6.143, 19.526], [7.548, 2.358, 17.25], [4.79, 2.199, 14.398], [0.796, 1.219, 12.288], [3.374, 2.06, 12.213], [1.993, 5.811, 13.704], [10.015, 0.099, 14.193], [3.32, 7.307, 14.8], [10.079, 8.728, 14.891], [2.842, 10.14, 14.746], [8.397, 7.576, 17.959], [0.19, 7.986, 11.552], [0.931, 0.73, 15.698], [3.685, 3.597, 15.519], [4.804, 7.569, 15.946]]}, "structure_after_r2SCAN": {"cell_angstrom": [10.5, 10.5, 29.0], "elements": "O O O O Si Si O Si Si Si Si O O Si O O O O Si O O O Si O O O Si Si O Si Si Si Si O O O O Si O O O Si O Si O O O O Si O O O O O O Si Si O Si O O O O O Si O O O O Si O O Hf O O O O O O O O O O O O O O Hf O Hf O Hf O O Hf O O O O O Hf Hf O Hf O O O O O Hf O Hf Hf Hf O Hf O Hf O Hf O O O O O O Hf Hf Hf O Hf O O O Hf Hf Hf O O O O Hf Hf O Li O Dy O O O Dy O O Li O O Dy Dy Li Li", "tags": "1110011010111111010010010010010001010111011110111000001101001110101001011121111211222112221122121211212122222221122212121212111222121121211211121111111111111111", "positions_angstrom": [[1.623, 3.253, 10.87], [9.07, 0.04, 11.921], [1.118, 9.154, 16.477], [1.158, 9.436, 7.548], [10.282, 9.322, 8.355], [7.104, 4.322, 11.685], [8.233, 8.884, 15.872], [3.871, 9.848, 6.863], [4.531, 3.051, 13.154], [7.702, 5.45, 6.814], [3.756, 0.25, 9.711], [4.655, 7.283, 11.23], [9.168, 8.119, 12.777], [8.338, 7.387, 16.463], [6.852, 8.799, 11.59], [9.247, 2.377, 13.064], [6.388, 6.367, 6.615], [7.368, 9.99, 13.746], [8.786, 3.986, 9.207], [4.925, 8.612, 6.693], [10.232, 4.561, 9.625], [4.45, 1.598, 9.184], [5.206, 7.167, 7.376], [5.575, 9.246, 15.596], [5.641, 7.363, 8.941], [8.546, 9.056, 5.775], [5.224, 8.774, 11.63], [4.771, 2.083, 7.671], [7.656, 3.997, 6.08], [1.244, 4.69, 10.222], [1.164, 9.407, 5.937], [3.706, 4.853, 8.271], [9.131, 0.048, 6.178], [4.732, 5.002, 9.544], [3.899, 6.18, 7.335], [7.934, 3.539, 10.518], [9.299, 10.493, 7.807], [9.135, 3.792, 13.812], [9.174, 0.727, 17.839], [3.685, 4.316, 13.748], [9.624, 7.906, 7.894], [8.122, 9.307, 12.485], [4.51, 9.094, 13.029], [9.958, 0.937, 12.955], [4.761, 9.952, 10.651], [0.422, 7.996, 5.529], [2.384, 0.687, 10.435], [6.692, 5.75, 11.034], [5.453, 6.322, 10.175], [3.931, 3.467, 7.439], [6.352, 2.299, 7.539], [4.395, 0.877, 6.628], [0.125, 0.099, 5.471], [2.744, 9.601, 5.678], [6.798, 0.827, 15.952], [2.124, 1.865, 11.512], [9.46, 7.758, 6.258], [6.934, 6.55, 16.633], [7.792, 2.586, 6.885], [8.871, 6.288, 6.038], [8.099, 4.661, 12.925], [8.685, 3.596, 15.368], [5.81, 3.509, 12.241], [8.246, 1.367, 5.896], [7.038, 9.856, 15.298], [8.867, 2.793, 8.096], [1.282, 5.855, 11.372], [2.251, 5.004, 8.97], [7.91, 5.144, 8.42], [3.23, 8.697, 13.954], [3.472, 9.816, 8.451], [0.065, 9.202, 9.912], [10.373, 4.612, 16.179], [3.736, 7.603, 17.773], [1.85, 9.388, 23.631], [3.634, 4.264, 17.752], [0.869, 2.459, 19.72], [10.592, 4.54, 14.067], [8.954, 5.85, 19.976], [7.093, 5.89, 23.634], [3.445, 9.279, 19.992], [0.666, 2.786, 16.588], [2.165, 7.638, 21.814], [9.908, 9.393, 23.581], [9.904, 5.897, 23.588], [3.124, 1.969, 16.36], [1.13, 7.28, 18.55], [5.945, 0.64, 23.202], [4.695, 4.147, 21.621], [8.537, 5.893, 22.112], [6.008, 9.201, 19.36], [4.785, 7.721, 19.542], [4.695, 0.64, 21.616], [7.421, 4.142, 21.818], [7.493, 5.642, 18.387], [7.42, 0.641, 21.818], [3.455, 5.838, 19.88], [4.651, 5.9, 23.579], [9.543, 6.547, 15.846], [8.81, 9.479, 20.024], [5.949, 4.142, 23.206], [2.445, 5.991, 17.786], [7.419, 7.642, 21.82], [4.775, 4.234, 19.43], [2.168, 0.64, 21.814], [9.947, 0.641, 21.628], [9.907, 2.391, 23.583], [7.094, 9.392, 23.634], [2.166, 4.144, 21.808], [3.283, 9.389, 22.098], [4.652, 9.392, 23.571], [10.252, 0.7, 19.452], [4.565, 0.626, 15.766], [0.702, 0.64, 23.209], [9.946, 4.144, 21.629], [5.945, 7.641, 23.206], [1.749, 5.526, 15.956], [0.703, 4.14, 23.209], [0.762, 9.43, 19.642], [0.7, 7.638, 23.212], [1.492, 0.718, 18.104], [1.849, 5.886, 23.632], [3.971, 10.419, 17.662], [1.85, 2.393, 23.625], [6.388, 3.963, 18.262], [3.754, 2.409, 19.733], [4.866, 0.428, 19.396], [3.286, 5.891, 22.1], [8.535, 9.392, 22.11], [4.652, 2.392, 23.57], [10.034, 3.97, 19.6], [7.094, 2.391, 23.63], [8.994, 4.309, 17.833], [1.061, 4.592, 18.366], [8.537, 2.391, 22.108], [2.151, 9.227, 18.13], [3.284, 2.393, 22.096], [6.376, 1.291, 18.672], [8.8, 2.434, 19.953], [9.948, 7.638, 21.628], [1.88, 8.237, 13.117], [2.134, 2.69, 18.049], [9.961, 7.872, 19.569], [4.694, 7.64, 21.618], [7.566, 10.111, 18.737], [6.008, 6.073, 19.622], [7.79, 2.29, 17.334], [4.95, 2.176, 14.456], [0.998, 1.258, 12.499], [3.526, 2.13, 12.263], [2.166, 5.827, 13.768], [10.13, 0.179, 14.364], [3.533, 7.327, 14.755], [10.203, 8.78, 14.969], [3.053, 10.129, 14.795], [8.64, 7.527, 18.074], [0.401, 7.941, 11.524], [1.176, 0.702, 15.778], [3.847, 3.563, 15.599], [4.956, 7.547, 16.008]]}, "notes_on_the_results": {"known_limit": "Where our DFT code holds a lanthanide's 4f shell in the core, it uses pslibrary's PAW files with an added f projector. That projector was set by agreement with VASP, so a repeat in VASP isn't wholly independent. "}, "run_times": ["melt and quench of 2 cells with the learned potential PET-MAD, 64 runs (160 atoms): 2,082 to 7,195 s each on 4 vCPUs (AMD EPYC, Intel Xeon).", "r²SCAN relaxation in our DFT code, 128 runs (160 atoms): 103 to 866 s each on 16 vCPUs (AMD EPYC, Intel Xeon).", "HSE06 single point in our DFT code, 4 runs (160 atoms): 633 to 886 s each on 16 vCPUs (AMD EPYC, Intel Xeon)."]}